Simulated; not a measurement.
{"formula": "MgTe2", "space_group": "Pa-3", "property": "point defect", "of": {"defect": "F on Te's site"}, "method": {"name": "HSE06 supercell at one k-point, with the atoms held where r²SCAN+rVV10 left them after a search in PBEsol, and corrected for its size", "program": "VASP 6.6.1, with our DFT code for the band gap and the permittivities, and pydefect 0.10.1 for the correction", "known_error": "Twenty donors' levels were 0.13 eV from measured ones on average, but the eight deeper than 0.1 eV were 0.3 off and the worst 1.2."}, "notes": ["Charges from +1 to −1 were calculated, in a supercell of 48 atoms whose images lie 12.2 Å apart. There, at one mean-value k-point, away from Γ, VASP relaxed eight defect structures with PBEsol, and then, with r²SCAN+rVV10, the best at each charge that the defect held. A relaxation stops, often at its first step in the second functional, once it is predicted to gain under 4 meV more in the first or 8 meV in the second, and that gain is counted. One that runs out of steps may have up to 50 meV left. The size correction (after Kumagai and Oba) uses a static permittivity of 12.5.", "Only the nearest neighbours are listed, so longer bonds may be left out.", "The remaining notes are on the crystal's structure and ground state.", "The gap in r²SCAN+rVV10 is typically 20 to 30% too narrow, by our tests."], "caution": "Some of these results are doubtful; see the notes after them.", "values": {"host_band_gap_eV": 1.82, "stable_charges": null, "transition_levels": [{"charges": "0/-1", "above_valence_band_eV": null, "below_conduction_band_eV": null}]}, "structure": {"cell": {"a": 7.044}, "sites": [["Mg", "4a", 0, 0, 0], ["Te", "8c", 0.3868, 0.3868, 0.3868]], "relaxed_in": "r²SCAN+rVV10", "starting_structure": "a measured one from the Crystallography Open Database"}, "ground_state": {"method": "r²SCAN+rVV10", "program": "our DFT code", "energy_above_hull_meV_per_atom": 0, "magnetic_order": "none"}, "notes_on_the_results": {"notes": ["VASP then ran HSE06 on two of the defect's structures and on the perfect cell, with the atoms held. Those are the states that were stable in r²SCAN or might become so, and the hybrid hasn't tested any other charge. The valence-band top is the perfect cell's highest level, moved by r²SCAN's step from its k-point to the true top, and the gap of 1.8 eV is HSE06's by our DFT code. These values leave out spin–orbit coupling, which narrows the ground state's gap by 0.07 eV.", "As the Fermi level rises through the gap, the defect's charge seems to go from 0 to −1. (0/−1) isn't settled, and came out shallow: no deeper state of its hole was found, and a hydrogen-like model with a calculated band mass of 0.56 free-electron masses binds it by roughly 0.049 eV. No positive state was found to be stable in the gap.", "Counting from the valence-band top, the study from r²SCAN+rVV10's energies, in the same gap, has (0/−1) shallow, about 0.049 eV from the valence-band top by a hydrogen-like model. Not all of that study's levels are settled.", "At a charge of −1, it has 2 Mg at 1.93 Å, where Te had 1 Te at 2.76 Å and 3 Mg at 2.95 Å (of which 1 Mg is now 3.89 Å away and 1 Te is now 3.26 Å away), and lies 1.0 Å off the site, and 2 Mg atoms have moved 0.6 to 0.7 Å towards the defect's site.", "In HSE06 some of the charge is in a band at a charge of 0, so that state is left out.", "These further numbers aren't settled. A state at a charge of 0 isn't counted, since some of the charge is in a band. If it is counted, then by HSE06's own states, at 0 and −1, (0/−1) lies 0.21 eV above the valence-band top. The energy of so spread a hole depends on the cell. At its one k-point, the perfect crystal's highest filled level lies 0.00 eV below the valence-band top, and the hole gains up to 0.09 eV by exchange with itself.", "The study in r²SCAN has this doubt. By a count of its electrons it could be a donor, but no run at a positive charge gave a state that is counted. r²SCAN's valence band lies above HSE06's, and may cover a donor level. So any level near that band may be wrong, and a positive charge may be stable."]}, "run_times": {"this_property": ["Our DFT code, r²SCAN single point, 2 runs (12 atoms): 5 s (32 k-points) and 13 s (108 k-points) on 4 vCPUs.", "Our DFT code, r²SCAN single point with band energies, 3 runs (12 atoms): from 7 s (32 k-points, bands at 9 k-points) to 11 s (32 k-points, bands at 33 k-points) on 4 vCPUs, summing to 26 s.", "Our DFT code, HSE06 single point with band energies (12 atoms, 54 k-points, bands at 1 k-point): 61 s on 16 vCPUs (AMD EPYC).", "Our DFT code, r²SCAN DFPT Γ-point phonons, permittivity and Born charges with their ground state (12 atoms, 5×5×5 k-mesh, further k-points of its own for the field's response): 54 s on 16 vCPUs (AMD EPYC).", "pydefect, finite-size charge corrections, 8 runs: 2 to 3 s each on 4 vCPUs (AMD EPYC), summing to 22 s.", "Its runs, timed or not, include those on the perfect crystal, and the semilocal search for the defect's structures."]}}